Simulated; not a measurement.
{"formula": "Li2ScGaBr6", "space_group": "R3", "property": "band gap", "method": {"name": "HSE06, without phonons or spin–orbit coupling, but for the values that name the coupling", "program": "dft", "known_error": "In our tests on 31 oxides and halides of Zn, Cd, Ga, In, Ge, Sn or Sb, HSE06's gap was nearly always narrower than the measured one, by 0.55 eV on average."}, "notes": ["HSE06's band edges were sought on its k-mesh, at points where the ground state's bands lie at or near their edges, and where its own levels pointed to a narrower gap. So a place that symmetry doesn't fix is usually taken from those bands, and is only rough.", "Coordinates of k are in the reciprocal axes of the conventional cell."], "values": {"band_gap_eV": 3.23, "gap_type": "indirect", "valence_top_at": "zone-boundary point k = (0, 0, 1.5)", "conduction_bottom_at": "zone-boundary point k = (0.5, 0, 0.5)", "least_direct_gap_eV": 3.34, "least_direct_gap_at": "near k = (0.33, −0.06, 0.22)", "band_gap_with_spin_orbit_eV": 3.21}, "structure": {"cell": {"a": 6.909, "c": 19.184}, "sites": [["Li", "3a", 0, 0, 0], ["Li", "3a", 0, 0, 0.4867], ["Sc", "3a", 0, 0, 0.6751], ["Ga", "3a", 0, 0, 0.1905], ["Br", "9b", 0.0079, 0.3386, 0.4138], ["Br", "9b", 0.0116, 0.6196, 0.255]], "relaxed_in": "r²SCAN+rVV10", "starting_structure": "a calculated one from the Alexandria database"}, "ground_state": {"method": "r²SCAN+rVV10", "program": "dft", "energy_above_hull_meV_per_atom": 67, "band_gap_eV": 2.45, "magnetic_order": "none"}, "notes_on_the_results": {"notes": ["The gap with spin–orbit coupling is HSE06's, less the 0.02 eV that the coupling takes from the gap in r²SCAN on this structure."]}, "run_times": {"this_property": ["HSE06 single point with band energies (10 atoms, 50 k-points, bands at 5 k-points): 33 s on 16 vCPUs (Intel Xeon).", "r²SCAN single point, 2 runs (10 atoms): 9 s (50 k-points) and 21 s (196 k-points) on 4 vCPUs (Intel Xeon).", "r²SCAN single point with band energies, 3 runs (10 atoms, 50 k-points): from 15 s (bands at 15 k-points) to 23 s (bands at 47 k-points) on 4 vCPUs (Intel Xeon), summing to 61 s.", "r²SCAN+SOC single point with band energies (10 atoms, 50 k-points, with a search for the band edges over many further k-points): 28 s on 16 vCPUs (Intel Xeon).", "Together these used 22 vCPU-minutes.", "Of these, the runs added for a study of the band edges with spin–orbit coupling (methods run: r²SCAN, r²SCAN+SOC) used 14 vCPU-minutes.", "A calculation may also rest on runs that weren't added for it."]}}